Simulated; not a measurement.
{"formula": "CuH10C10P2O2I", "space_group": "C2", "property": "lattice thermal conductivity", "of": {"temperature_K": 600}, "method": {"name": "the phonons' Boltzmann equation with three-phonon, four-phonon and isotope scattering, and wave-like tunnelling between branches, on forces from r²SCAN+rVV10", "program": "The DFT code, phono3py 4.13 and FourPhonon 1.3, with our own scripts for the force constants", "known_error": "In our tests near 300 K, some in PBEsol, crystals that were too anharmonic for this method or had imaginary modes came out at 0.3 to 4 times the measured value."}, "notes": ["An element's sites are numbered in the order in which the structure lists them.", "Wavevectors q are in the reciprocal axes of the conventional cell.", "The values leave out spin–orbit coupling.", "The remaining notes are on the crystal's structure and ground state.", "r²SCAN binds monovalent Cu in halides too weakly against divalent Cu and the metal, by 0.3 to 0.5 eV for each Cu atom in our tests against measurement. So it makes the real CuCl, CuBr and CuI unstable, and halides with less Cu too stable.", "r²SCAN+rVV10 puts Cu's and Ag's filled d levels too high, so such a compound's gap is typically 0.6 to 1.1 eV too narrow, and can close."], "caution": "Some of these results are doubtful; see the notes after them.", "values": {"conductivity_W_per_m_K": null}, "structure": {"cell": {"a": 21.268, "b": 7.343, "c": 4.028, "beta": 91.37}, "sites": [["Cu", "2a", 0, 0.0002, 0], ["H", "4c", 0.0609, 0.4568, 0.1776], ["H", "4c", 0.12, 0.8647, 0.6324], ["H", "4c", 0.1587, 0.6186, 0.0729], ["H", "4c", 0.2458, 0.1655, 0.604], ["H", "4c", 0.2475, 0.4727, 0.809], ["C", "4c", 0.0986, 0.3865, 0.0533], ["C", "4c", 0.1538, 0.0985, 0.7557], ["C", "4c", 0.1542, 0.4774, 0.9945], ["C", "4c", 0.2045, 0.2165, 0.7267], ["C", "4c", 0.2049, 0.3948, 0.8417], ["P", "4c", 0.0849, 0.1631, 0.9502], ["O", "4c", 0.1604, 0.9279, 0.6308], ["I", "2b", 0, 0.7652, 0.5]], "relaxed_in": "r²SCAN+rVV10", "starting_structure": "a measured one from the Crystallography Open Database"}, "ground_state": {"method": "r²SCAN+rVV10", "program": "dft", "energy_above_hull_meV_per_atom": 258, "magnetic_order": "none"}, "notes_on_the_results": {"notes": ["The conductivity isn't settled, since the calculation gives its phonons a mean width of 40.1% of their frequencies, counting none as over 100%, which is too wide for the method, whose limit is 8%. That width may be the method's error, since the crystal has stiff bonds, with phonons up to 3551 cm⁻¹, and where such bonds swing, as in a molecular ion, this method can overstate four-phonon scattering. Without four-phonon scattering, whose calculated rates are unsure once they are so high, the mean width would be 4.9%. The fitted force constants give no imaginary phonon.", "Much of the heat would pass by tunnelling between modes, which this method overestimates in a crystal of weakly bound layers, chains or molecules. The solution itself came to 2.57 W/(m K), as a mean over directions. That and the figures below may be far off, and count as no values. In our tests, crystals that were too anharmonic mostly came out at 0.4 to 0.9 times their measured conductivities, but CuI at 4 times. The force constants were fitted to the forces in 142 randomly displaced supercells, with Born charges found by perturbation theory with r²SCAN.", "By direction, the solution came to 3.60 W/(m K) along a, 3.16 along b and 0.99 along c, and its principal values are 0.48, 3.16 and 4.05. The lowest lies 21° from the normal to a and b. The lowest isn't settled, since much of it is tunnelling between modes, which this method overestimates across weakly bound layers or chains. The middle principal value, 3.16, may be too high, since 99% of it is tunnelling between modes, which this method overestimates across weakly bound chains or molecules.", "The heat capacity is 2.28 MJ/(m³ K). In displacements as large as classical thermal motion's, the cubic forces are 20% of the harmonic ones. The strongest bonds set that figure, which says little of a loosely held atom. Over all the modes, most of which carry little heat, the phonons' widths are on average 40.1% of their frequencies, and would be 4.9% without four-phonon scattering. Four-phonon collisions make 59% of the scattering of those that carry the heat.", "Half of the heat is carried by phonons below 24 cm⁻¹, and nine tenths below 101, in a spectrum that reaches 3551 and whose widest gap runs from 1590 to 3130. Half is carried by free paths of over 0.86 nm, in modes that hold 0.70% of the heat capacity. Half is carried by phonons that are faster than 1.3 km/s, and half by those that live longer than 0.80 ps. These medians follow whichever modes still carry the heat, so more scattering can raise them.", "By frequency, in steps of 20 cm⁻¹ from zero, the shares of the heat are 40, 34, 9, 4, 3, 3 and 3%, with 4% above 140. By branch, counted from the lowest at each wavevector, the first 6 carry 22, 38, 16, 4, 2 and 2%, and the other 72 together 15%.", "These are the 8 modes with the largest shares of the heat on this mesh of 210 wavevectors, each with its number of equivalent wavevectors, its frequency, speed and lifetime, and their joint share: branch 2 at q = (1/3, 1/5, 0), ×4, 16 cm⁻¹, 1.6 km/s, 3.1 ps, 7.3%; branch 2 at q = (0, 1/5, 0), ×2, 18 cm⁻¹, 1.9 km/s, 2.8 ps, 6.4%; branch 2 at q = (0, 0, 1/7), ×2, 18 cm⁻¹, 1.8 km/s, 2.2 ps, 5.4%; branch 1 at q = (1/3, 0, 0), ×2, 7 cm⁻¹, 1.5 km/s, 7.1 ps, 4.4%; branch 3 at q = (0, 1/5, 0), ×2, 25 cm⁻¹, 2.3 km/s, 1.1 ps, 3.4%; branch 3 at q = (1/3, 0, 0), ×2, 16 cm⁻¹, 2.8 km/s, 1.2 ps, 2.4%; branch 1 at q = (0, 1/5, 1/7), ×4, 19 cm⁻¹, 1.1 km/s, 1.5 ps, 2.2%; branch 1 at q = (1/3, 1/5, 1/7), ×4, 20 cm⁻¹, 1.3 km/s, 1.2 ps, 2.0%. The modes nearest Γ also stand for the longer waves that the mesh misses, so their shares, and those of the lowest frequencies, depend on the mesh. The four-phonon rates are sampled at random, so the lifetime and share of a mode that is scattered mostly that way can be far off.", "It would be 5% higher without four-phonon scattering, the same with one isotope of each element, and the same by relaxation times, which treat every collision as resisting the flow. Tunnelling between modes gives 98% of it, or 2.5 W/(m K), which is left out of the shares of the heat above. In grains of 100 nm, whose walls scatter every phonon, it is 2.56 W/(m K), or 100% as much. That includes 2.5 W/(m K) of tunnelling, which was calculated again with the walls' scattering added to the modes' widths. Of the heat in those grains, tunnelling aside, half is carried below 24 cm⁻¹ and nine tenths below 102, and the lowest three branches carry 76%. Tunnelling isn't calculated again for the mean values without four-phonon scattering and with one isotope of each element, but is held at 2.5 W/(m K).", "By the fitted force constants, the lowest optical mode at Γ is 45 cm⁻¹, moving the atoms mostly along c, with 48% of its kinetic energy on C (18% on C5 and 13% on C4), 24% on I and 17% on Cu; and the lowest mode of the waves that double the cell, at the zone-boundary point q = (1, 0, 0), is 18 cm⁻¹, moving the atoms mostly along c, with 47% of its kinetic energy on I, 25% on Cu and 15% on P. Under 40 cm⁻¹ the fit can be off by tens of cm⁻¹, and can hide a weak instability. A mode can be low because its atoms are heavy, so these shares needn't show which atom is held most loosely.", "At 600 K its phonons are strongly damped. Heat then also shifts their frequencies, which is left out, and can change the value by a third or more. The widths and the four-phonon share may be too high, and the conductivity too low, since the crystal has stiff bonds, with phonons up to 3551 cm⁻¹, and where such bonds swing, as in a molecular ion, this method can overstate four-phonon scattering. Hydrogen's zero-point motion is large, and its effect on the force constants is left out. In our test, r²SCAN gave LiH 1.5 times its measured conductivity, and NaH 3 times a pressed pellet's.", "In its harmonic spectrum, by frozen waves, a mode at Γ or on the zone's boundary is too soft, beside the calculation's noise, to be sure of its frequency or that it's real."]}, "run_times": {"this_property": ["Drawing of randomly displaced supercells: 5 s on 4 vCPUs (AMD EPYC).", "r²SCAN+rVV10 single point, 144 runs: from 5 s (104 atoms, 2 k-points) to 32 s (130 atoms, 6 k-points) on 16 vCPUs, summing to 33 min.", "r²SCAN+rVV10 single point, 2 runs (78 atoms, 2 k-points): 25 s each on 4 vCPUs (Intel Xeon).", "r²SCAN DFPT permittivity and Born charges with their ground state (26 atoms, 48 k-points, further k-points of its own for the field's response): 47 s on 16 vCPUs (AMD EPYC).", "phono3py and FourPhonon, phonon Boltzmann transport with three-phonon scattering and randomly sampled four-phonon processes, after a fit of force constants to given forces (26 atoms, 210 three-phonon q-points): 28 min on 16 vCPUs (AMD EPYC).", "Together these used 16 vCPU-hours."]}}